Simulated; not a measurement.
{"formula": "CrGe", "space_group": "Amm2", "property": "magnetocrystalline anisotropy and orbital moments", "method": {"name": "r²SCAN with spin–orbit coupling, in the projected form, by second variation, summed by tetrahedra, without the spins' canting", "program": "dft", "known_error": "On 20 ferromagnetic metals in our tests, given their measured structures and orders, it had the measured easy direction for 16 and the anisotropy constant within a factor of two for 10, but another order can reverse its sign. r²SCAN has no unique form for spins that can tilt. On 60 random magnets with small cells, in the DFT code but with smearing, older PAW data and coarser k-meshes, the spin–orbit part in its multicollinear form, which we trust less, differed from the projected form's by a median of 21%, and had the other sign for 6."}, "notes": ["The remaining notes are on the crystal's structure and ground state.", "r²SCAN puts the magnetic metals Cr, Fe and Co too low in energy beside many of their compounds, so one that has been made can seem unstable, most of all where that element is among its competing phases.", "r²SCAN can give a metal moments that are too large, or that the real one lacks, and can choose the wrong order."], "caution": "Some of these results are doubtful; see the notes after them.", "structure": {"cell": {"a": 4.158, "b": 9.142, "c": 5.114}, "sites": [["Cr", "2a", 0, 0, 0], ["Cr", "4d", 0, 0.2426, 0.217], ["Ge", "2a", 0, 0, 0.5029], ["Ge", "4e", 0.5, 0.1634, 0.9613]], "relaxed_in": "r²SCAN", "starting_structure": "a calculated one from the Alexandria database"}, "values": {"anisotropy_constant_MJ_per_m3": 0.0099, "anisotropy_energy_meV_per_magnetic_atom": 0.002, "easy_axis": "a", "hard_axis": "c", "direction_is_clear_of_the_k_point_error": false, "orbital_moments_μB": {"spins along a": {"Cr1": -0.012, "Cr2": -0.011}, "spins along b": {"Cr1": -0.016, "Cr2": -0.011}}}, "ground_state": {"method": "r²SCAN", "program": "dft", "energy_above_hull_meV_per_atom": 57, "magnetic_order": "antiferromagnetic", "kind_of_order_is_decided_in_this_method": false}, "notes_on_the_results": {"notes": ["In the calculated order, spins are opposed in all of the Cr1–Cr2 pairs at 2.48 Å and in all of the Cr2–Cr2 pairs at 2.56 Å. An element's sites are numbered as they come in the structure. The real crystal's pattern can be another.", "Spin–orbit coupling is added to the collinear state by second variation. In r²SCAN the spin moments within atomic spheres are Cr1 ±2.47, Cr2 ±2.41, Ge1 ±0.10, Ge2 ±0.05 μB.", "The easiest direction comes out as a. Spins along b cost 0.0020 meV per magnetic atom more, and along c, the hardest, 0.0253. The barrier between the first two is K = 0.0099 MJ/m³, to within about 0.0095 from the k-points and how they are summed. K is too near its error, so which direction is easier isn't settled.", "In meV per magnetic atom, the energy along b less that along a is made of −0.0189 from spin–orbit coupling in second variation with smearing, +0.0018 from removing the smearing and +0.0191 from the dipolar fields between the atoms (without a sample's shape). Half the change in each element's spin–orbit energy is Cr −0.0530, Ge +0.0341. That splits what two elements cause together equally between them, and would add up to the first part if second order were exact.", "Orbital moments are means over a site's atoms, projected on orthogonalised (Löwdin) atomic orbitals, in second variation, and positive where parallel to the atom's spin.", "The elements' parts nearly cancel, so second variation may be far off a self-consistent result.", "The dipolar part is summed over the spin density of the run without spin–orbit coupling. It leaves out each atom's field on itself, taking an atom to be all the points that lie nearest to it. With touching spheres as the atoms, it would be +0.0215 meV per magnetic atom, in place of +0.0191.", "In its projected form, r²SCAN sees the spin density only along the direction that is being tested, so a tilt of the spins away from that direction has no exchange field. Symmetry lets the spins cant when they lie along some of these directions. The projected form leaves out the energy of that canting, which can exceed the whole anisotropy, and reverse its sign.", "The finest k-mesh has 1,728 points. The directions' energies are summed on it by tetrahedra, which have no smearing but converge more slowly with the k-mesh. The density, the spin and orbital moments and the elements' shares have a Gaussian smearing of 0.1 eV. The PAW data and the cutoff, of 528 eV, are the defaults of the DFT code.", "The anisotropy is for 0 K, and includes the dipolar energy. We haven't tested the orbital moments against measurements. The anisotropy belongs to the distorted crystal, and can be quite different in space group P6/mmm, with which the relaxation began.", "The remaining notes are on the crystal's structure and ground state.", "The crystal's relaxation began in space group P6/mmm with 6 atoms in the primitive cell, and didn't keep that symmetry.", "The magnetic order is undecided, since the lowest states are too close to rank with confidence.", "A non-collinear magnetic order, of which none was calculated, is likely to be lower."]}, "run_times": {"this_property": ["r²SCAN single point (12 atoms, 216 k-points, spin-polarised): 16 s on 8 vCPUs (Intel Xeon).", "NumPy and SciPy, dipolar sum over the spin density: 3 s on 8 vCPUs (Intel Xeon).", "r²SCAN single point with force-theorem magnetic anisotropy, continued from the converged state (12 atoms, 216 k-points, 1,728-point k-mesh for the non-self-consistent bands, spin-polarised): 4.1 min on 8 vCPUs (Intel Xeon).", "Together these used 35 vCPU-minutes."]}}